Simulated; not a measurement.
{"formula": "CsBr", "space_group": "Pm-3m", "property": "an insulator's quasiparticle gap, with spin–orbit coupling", "method": {"name": "G₀W₀ with spin–orbit coupling, starting from the crystal as relaxed in r²SCAN+rVV10", "program": "dft", "run_in": "G₀W₀ with spin–orbit coupling", "as_run": ["G₀W₀ from r²SCAN, by the DFT code, on the structure that r²SCAN+rVV10 relaxed in the DFT code, with the screening's full dependence on frequency and without phonons. Each band edge is then moved as spin–orbit coupling moves it in r²SCAN."], "by_quantity": ["band gap, least direct gap: G₀W₀ from r²SCAN, plus r²SCAN's shift by spin–orbit coupling"], "in_general": "One step of many-body perturbation theory corrects the band edges, usually r²SCAN's. With elements beyond Ni, each then moves as spin–orbit coupling moves it in r²SCAN. Excitons and phonons are left out. On 23 heavy-atom crystals it missed measured gaps by 0.2 eV on average and 0.9 at worst, mostly too wide. Beyond those, CsF's was 0.8 too narrow. Copper's filled d levels make gaps about 1 eV too narrow, probably partly because our basis is incomplete. The DFT code calculates the quasiparticle levels, and r²SCAN's with and without the coupling. Our own scripts extrapolate the first in plane waves and k-points, interpolate them onto the crystal's denser bands, and add the coupling's effect.", "caveats": ["No parameter was fitted to measurement, but r²SCAN is G₀W₀'s usual start here because it came nearest to measured gaps in tests, which may have included this crystal."]}, "notes": ["G₀W₀ from r²SCAN, by the DFT code, on the structure that r²SCAN+rVV10 relaxed in the DFT code, with the screening's full dependence on frequency and without phonons. Each band edge is then moved as spin–orbit coupling moves it in r²SCAN."], "values": {"band_gap_by_G₀W₀_plus_r²SCAN's_shift_by_spin–orbit_coupling_in_eV": 7.21, "least_direct_gap_by_G₀W₀_plus_r²SCAN's_shift_by_spin–orbit_coupling_in_eV": 7.21, "excess_of_the_least_direct_gap_over_the_band_gap_by_G₀W₀_plus_r²SCAN's_shift_by_spin–orbit_coupling_in_eV": 0}, "structure": {"cell": {"a": 4.261}, "sites": [["Cs", "1a", 0, 0, 0], ["Br", "1b", 0.5, 0.5, 0.5]], "relaxed_in": "r²SCAN+rVV10", "starting_structure": "a measured one from the Crystallography Open Database"}, "notes_on_the_results": {"notes": ["Band gap in G₀W₀, with spin–orbit coupling: 7.21 eV, direct, at Γ. Without the coupling the band gap is 7.39 eV. The steps and the error that follow are of that gap.", "In r²SCAN without rVV10, G₀W₀'s two edge states lie 5.38 eV apart. With bare exact exchange in place of r²SCAN's exchange and correlation they would lie 12.4 eV apart, so screening takes back 5.0 eV. The quasiparticles' weights Z are 0.81 at the top and 0.86 at the bottom.", "Convergence: 128 k-points, with the screening and the empty bands cut off at 100 eV, give an unconverged 7.08 eV. Extrapolating the mesh, from 32 and 128 points, changes that by 0.00 eV. Extrapolating the basis, by runs with harder PAW files and cutoffs of up to 400 eV on a coarser mesh, and by a remainder that is fitted to higher cutoffs in small cells, changes it by +0.31 eV. The numerical error is about ±0.06 eV, mostly from the basis."], "on_the_method": {"caveats": ["The numerical error is about ±0.06 eV, mostly from the basis."], "uncertainty_of_the_calculation": {"band gap": "0.06 eV"}}}, "run_times": {"this_calculation": ["G₀W₀@r²SCAN quasiparticle energies with their ground state, 6 runs (2 atoms): from 4 s (2×2×2 k-mesh, 184 bands, 100 eV screening cutoff) to 4.1 min (2×2×2 k-mesh, 1,418 bands, 400 eV screening cutoff) on 4 vCPUs (AMD EPYC), summing to 5.8 min.", "r²SCAN+rVV10 single point with band energies (2 atoms, 108 k-points, bands at 10 k-points): 1 s on 4 vCPUs (AMD EPYC).", "r²SCAN single point, 2 runs (2 atoms): 1 s (108 k-points) and 1 s (500 k-points) on 4 vCPUs.", "r²SCAN single point with band energies, 2 runs (2 atoms, 108 k-points): 1 s (bands at 2 k-points) and 3 s (bands at 48 k-points) on 4 vCPUs.", "r²SCAN+SOC single point with band energies (2 atoms, 108 k-points, with a search for the band edges over many further k-points): 8 s on 4 vCPUs (Intel Xeon).", "Together these used 24 vCPU-minutes."]}}